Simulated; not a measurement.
{"material": "amorphous Ti₅₃Ta₃₀Al₁₇ oxide", "family": "optical oxide films and glasses", "design": {"base": "Ti", "second": "Ta", "second_percent": 30, "third": "Al", "third_percent": 17, "fourth": null, "fourth_percent": 0}, "nominal_atomic_percent": {"Al": 5.55, "O": 67.37, "Ta": 9.79, "Ti": 17.29}, "method": "One cell of this glass, which learned potentials quenched from the melt and DFT then relaxed. One cell's values scatter about the glass's. Springs kept the hot anions from pairing. So fast a quench leaves more disorder than a real glass has, and the composition may really crystallise or unmix. VASP then calculated the cells in r²SCAN+rVV10 at one k-point, without spin. A cell counts as relaxed if no force is over 0.15 eV/Å. A learned potential proposes how the ions follow a strain or a field, and directions in which it slides are pinned. That can leave one cell's modulus a fifth too high. The moduli are Voigt's averages, an upper bound. Neighbours are counted within 1.32 times the cation's usual distance to its three nearest anions, and their means are over the cations. The mean bond length averages each kind of bond's median. The formation energy is from the elements' crystals and molecules, whose runs had their own cutoff and k-meshes, with no correction. The electrons' responses are plain r²SCAN's. The spectrum is of independent electrons on a finer mesh, with the empty bands raised by HSE06's shift. Tauc's line is fitted where α is 30,000 to 200,000 per cm, and no gap is given where it ends well below the cells' lowest transitions. The index is at 633 nm, from ε∞ in a finite field, with that spectrum's dispersion.", "check_against_measurements": {"summary": "Against measurements on dense films and bulk glasses of oxides and oxynitrides, this method's mean error, and its root-mean-square error in a change, were: density 1% low and 5% (45 cases); Young's modulus 18% low and 21% (29 cases); index 1% high and 3% (34 cases); dielectric constant κ 3% low and 37% (76 cases); Tauc gap 13% low and 23% (31 cases, and 1 with no value). Over amorphous materials of all sorts, they were 1% high and 2% for 50 bond lengths, and 1% high and 13% for 53 coordination numbers. No formation energy or thermal conductivity was compared.", "properties": {"density": {"bar": "met", "least_change_taken_as_resolved": "12%"}, "Young's modulus": {"bar": "missed, with an error in a change of 21% (23% among films), against a bar of 11% and 64% for predicting no change", "least_change_taken_as_resolved": "26%"}, "refractive index": {"bar": "missed, with an error in a change of 4.1% among films, against a bar of 3.5% and 19% for predicting no change", "least_change_taken_as_resolved": "7%"}, "dielectric constant κ": {"bar": "missed, with an error in a change of 37% (45% among films), against a bar of 15% and 90% for predicting no change", "least_change_taken_as_resolved": "57%"}, "Tauc gap": {"bar": "missed, with an error in a change of 23%, against a bar of 9% and 39% for predicting no change", "least_change_taken_as_resolved": "26%"}, "mean bond length": {"bar": "missed, with an error in a change of 2.7% among films, against a bar of 2% and 22% for predicting no change", "least_change_taken_as_resolved": "4%"}, "mean coordination number": {"bar": "missed, with an error in a change of 13% (15% among films), against a bar of 10% and 69% for predicting no change", "least_change_taken_as_resolved": "17%"}}}, "atoms_in_the_cell": {"Al": 6, "O": 70, "Ta": 10, "Ti": 18}, "density_g_per_cm3": 5.184, "youngs_modulus_gpa": 92.846, "mean_coordination": 5.412, "mean_bond_length_angstrom": 1.928, "formation_energy_ev_per_atom": -3.169, "static_dielectric_constant": 20.204, "refractive_index": 2.181, "tauc_gap_ev": 4.149, "bulk_modulus_gpa": 78.112, "shear_modulus_gpa": 35.658, "electronic_dielectric_constant": 4.529, "hse06_gap_between_levels_at_gamma_ev": 4.155, "failures": [], "structure_from_the_learned_potential": {"cubic_cell_side_angstrom": 10.819, "positions_angstrom": {"Al": [[0.805, 3.249, 4.578], [7.401, 6.063, 7.943], [2.317, 5.946, 9.066], [5.959, 7.175, 5.547], [1.52, 9.823, 6.916], [10.257, 0.338, 3.535]], "O": [[3.218, 9.48, 7.394], [3.299, 5.652, 3.058], [10.608, 9.471, 4.003], [9.138, 9.268, 6.207], [8.594, 0.171, 4.233], [6.792, 9.354, 4.333], [1.263, 7.482, 9.108], [7.871, 4.702, 3.849], [5.309, 3.696, 2.719], [0.937, 5.161, 8.046], [0.063, 9.632, 8.109], [3.673, 1.263, 6.246], [5.514, 5.965, 4.387], [0.511, 2.394, 1.102], [5.408, 8.224, 2.292], [1.32, 4.039, 3.042], [0.924, 8.255, 6.183], [10.101, 4.118, 10.475], [9.93, 7.004, 0.107], [3.16, 2.438, 3.747], [4.18, 2.215, 8.458], [2.904, 6.515, 7.256], [0.711, 9.611, 0.143], [5.109, 2.69, 0.067], [9.872, 2.514, 7.852], [0.597, 1.502, 4.195], [5.054, 3.815, 5.949], [9.739, 7.029, 4.051], [6.784, 5.574, 9.586], [7.345, 1.794, 2.454], [6.216, 8.107, 10.344], [6.787, 10.381, 2.054], [8.59, 8.564, 2.451], [4.603, 8.297, 5.608], [9.832, 0.446, 1.838], [2.522, 1.194, 10.635], [1.798, 3.263, 6.052], [5.785, 6.633, 7.251], [3.702, 4.799, 9.495], [6.531, 2.209, 4.816], [1.818, 0.091, 2.257], [8.953, 5.227, 8.702], [7.678, 4.996, 6.475], [10.006, 6.522, 6.662], [2.76, 3.658, 0.956], [1.472, 5.627, 0.024], [6.705, 2.182, 7.882], [8.055, 9.737, 0.049], [5.769, 9.071, 7.826], [10.373, 0.894, 10.061], [2.231, 10.276, 5.252], [1.103, 0.773, 7.311], [9.973, 5.105, 1.977], [0.518, 7.529, 2.154], [2.764, 7.875, 0.826], [4.371, 10.768, 3.899], [1.319, 6.202, 4.777], [8.188, 7.763, 8.321], [5.895, 0.187, 5.915], [7.659, 4.212, 0.821], [5.807, 10.793, 9.646], [2.656, 8.228, 3.512], [1.717, 2.984, 8.949], [7.787, 6.7, 1.158], [4.805, 6.009, 1.0], [8.349, 10.658, 8.348], [10.212, 4.122, 5.142], [7.691, 7.268, 5.253], [7.471, 1.766, 10.734], [3.92, 7.304, 9.366]], "Ta": [[8.599, 8.822, 4.418], [10.024, 0.643, 8.335], [0.933, 7.795, 0.101], [5.466, 2.044, 6.49], [0.679, 4.225, 1.151], [3.781, 7.284, 2.236], [6.968, 8.502, 1.215], [8.987, 5.497, 5.225], [2.594, 0.653, 3.811], [6.124, 4.219, 4.361]], "Ti": [[3.267, 3.917, 2.641], [6.76, 0.372, 3.925], [6.562, 2.94, 1.284], [2.319, 2.174, 7.317], [3.239, 2.852, 10.006], [8.175, 0.471, 1.097], [0.969, 7.921, 4.034], [4.258, 7.88, 7.667], [9.577, 6.882, 2.058], [9.773, 8.232, 7.462], [5.037, 6.027, 10.104], [10.405, 4.074, 8.663], [4.263, 10.082, 5.753], [8.535, 5.427, 10.611], [1.004, 0.647, 0.582], [6.992, 9.383, 9.026], [1.226, 6.418, 6.516], [5.982, 1.667, 9.512]]}}, "structure_relaxed_by_dft": {"cubic_cell_side_angstrom": 10.819, "positions_angstrom": {"Al": [[0.796, 3.285, 4.555], [7.406, 6.069, 7.994], [2.323, 5.949, 9.058], [5.934, 7.087, 5.559], [1.531, 9.825, 6.903], [10.258, 0.359, 3.555]], "O": [[3.234, 9.492, 7.378], [3.27, 5.651, 3.054], [10.591, 9.493, 4.024], [9.132, 9.229, 6.239], [8.59, 0.19, 4.232], [6.773, 9.422, 4.349], [1.257, 7.487, 9.092], [7.853, 4.656, 3.886], [5.299, 3.686, 2.654], [0.941, 5.164, 8.044], [0.088, 9.643, 8.109], [3.576, 1.301, 6.148], [5.475, 5.908, 4.371], [0.512, 2.387, 1.096], [5.428, 8.2, 2.326], [1.297, 4.056, 3.012], [0.949, 8.255, 6.184], [10.114, 4.106, 10.466], [9.928, 7.021, 0.106], [3.163, 2.494, 3.736], [4.161, 2.166, 8.393], [2.911, 6.515, 7.251], [0.717, 9.618, 0.149], [5.125, 2.689, 0.015], [9.875, 2.522, 7.83], [0.602, 1.53, 4.202], [5.085, 3.821, 5.969], [9.742, 7.055, 4.069], [6.798, 5.568, 9.62], [7.353, 1.798, 2.444], [6.221, 8.104, 10.363], [6.788, 10.392, 2.033], [8.591, 8.585, 2.47], [4.633, 8.269, 5.628], [9.863, 0.441, 1.845], [2.525, 1.173, 10.608], [1.771, 3.332, 6.039], [5.786, 6.595, 7.273], [3.686, 4.757, 9.457], [6.402, 2.144, 4.79], [1.866, 0.133, 2.267], [8.973, 5.256, 8.749], [7.724, 5.029, 6.539], [10.015, 6.544, 6.676], [2.749, 3.634, 0.915], [1.475, 5.631, 0.015], [6.699, 2.209, 7.878], [8.071, 9.729, 0.064], [5.773, 9.012, 7.887], [10.387, 0.894, 10.05], [2.222, 10.245, 5.222], [1.074, 0.778, 7.249], [9.945, 5.121, 1.942], [0.521, 7.551, 2.161], [2.774, 7.875, 0.823], [4.418, 10.816, 3.903], [1.322, 6.231, 4.76], [8.187, 7.758, 8.35], [5.817, 0.161, 6.084], [7.665, 4.214, 0.844], [5.827, 10.784, 9.66], [2.679, 8.233, 3.501], [1.707, 2.967, 8.925], [7.802, 6.704, 1.185], [4.771, 5.974, 0.98], [8.357, 10.641, 8.368], [10.208, 4.153, 5.128], [7.648, 7.264, 5.197], [7.512, 1.769, 10.723], [3.915, 7.258, 9.37]], "Ta": [[8.597, 8.858, 4.441], [10.034, 0.646, 8.319], [0.939, 7.797, 0.097], [5.38, 2.038, 6.542], [0.678, 4.225, 1.138], [3.796, 7.272, 2.228], [6.974, 8.493, 1.229], [8.972, 5.523, 5.24], [2.617, 0.692, 3.839], [6.102, 4.161, 4.328]], "Ti": [[3.289, 3.931, 2.593], [6.736, 0.389, 3.88], [6.57, 2.936, 1.252], [2.273, 2.198, 7.274], [3.23, 2.802, 9.98], [8.201, 0.474, 1.101], [0.994, 7.953, 4.043], [4.278, 7.888, 7.684], [9.58, 6.909, 2.091], [9.788, 8.221, 7.515], [5.024, 5.961, 10.079], [10.404, 4.077, 8.646], [4.27, 10.056, 5.734], [8.58, 5.436, 10.647], [1.003, 0.64, 0.595], [7.013, 9.367, 9.065], [1.241, 6.418, 6.513], [6.04, 1.655, 9.505]]}}, "run_times": ["melt and quench on the learned potential PET-MAD-S 1.6 (with VASP's single points, to correct its pressure), 6 runs (98 to 104 atoms): 6,230 to 6,889 s each on 4 vCPUs (AMD EPYC).", "r²SCAN+rVV10 relaxation in VASP, 6 runs (98 to 104 atoms): 602 to 1,978 s each on 16 vCPUs (AMD EPYC, Intel Xeon).", "r²SCAN response to a field in VASP, 4 runs (98 to 104 atoms): 1,147 to 2,300 s each on 16 vCPUs (AMD EPYC, Intel Xeon).", "r²SCAN+rVV10 force constants in VASP, 4 runs (98 to 104 atoms): 665 to 764 s each on 16 vCPUs (AMD EPYC).", "r²SCAN+rVV10 elastic constants in VASP, 6 runs (98 to 104 atoms): 1,020 to 4,353 s each on 16 vCPUs (AMD EPYC, Intel Xeon).", "HSE06 levels in VASP, 4 runs (98 to 104 atoms): 202 to 397 s each on 16 vCPUs (AMD EPYC).", "r²SCAN optical spectrum in VASP, 4 runs (98 to 104 atoms): 655 to 1,087 s each on 16 vCPUs (AMD EPYC)."]}